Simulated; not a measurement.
{"formula": "SnTe", "space_group": "Fm-3m", "property": "the optical frequencies, with the atoms that move in each", "method": {"name": "lattice dynamics at Γ, starting from the crystal as relaxed in PBE+D3", "program": "our DFT code", "run_in": "PBE+D3", "as_run": ["Our DFT code calculated the vibrations at Γ by perturbation theory in PBE+D3, for the relaxed crystal."], "in_general": "The harmonic frequencies at the zone centre of the primitive cell are calculated in the ground state's own method and magnetic order, for a metal or an insulator. They leave out the longitudinal shift, anharmonicity and the rest of the zone, so they can't show that a crystal is stable. Against 15 or more crystals' measurements, r²SCAN's and HSE06's highest frequency was typically 2 or 3% off, more if soft. Our DFT code gives the force constants, or VASP the forces on displaced atoms, from which our own scripts take them. The scripts impose the crystal's symmetry and the acoustic sum rule, and find the modes."}, "notes": ["Our DFT code calculated the vibrations at Γ by perturbation theory in PBE+D3, for the relaxed crystal."], "structure": {"cell": {"a": 6.306}, "sites": [["Sn", "4a", 0, 0, 0], ["Te", "4b", 0.5, 0.5, 0.5]], "relaxed_in": "PBE+D3", "starting_structure": "a measured one from the Crystallography Open Database"}, "values": {"lowest_optical_vibration_at_Γ_in_cm⁻¹": 35, "highest_vibration_at_Γ_without_the_longitudinal_shift_in_cm⁻¹": 35}, "notes_on_the_results": {"notes": ["Optical vibrations at Γ in cm⁻¹: 35 (×3). Its kinetic energy is 52% Sn and 48% Te.", "Each element's frequency in cm⁻¹, if one of its atoms moved in every primitive cell, all in step, with the other atoms held, as a root mean square over sites and directions: Sn 25 and Te 25. The root mean square of all the frequencies at Γ, with the three acoustic ones as zero, is 25 cm⁻¹."]}, "run_times": {"this_calculation": ["Our DFT code, PBE+D3 DFPT Γ-point phonons with their ground state (2 atoms, 15×15×15 k-mesh): 64 s on 4 vCPUs (Intel Xeon)."]}}